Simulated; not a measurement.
{"formula": "Bi4Ti3O12", "space_group": "Pc", "property": "refractive index and optical absorption", "method": {"name": "r²SCAN by independent particles, moved to HSE06's gap, without excitons, local fields, phonons or spin–orbit coupling", "program": "dft", "known_error": "In our tests on 54 crystals with direct gaps over 1.2 eV, it missed the refractive index measured below the gap by 3% on average, while Abbe numbers were about a quarter too high, and absorption near the edge was often only half the measured."}, "notes": ["If p, d or f levels of Bi form a band edge, spin–orbit coupling mixes them, which can brighten a weak or forbidden transition, though not one that parity forbids, and can shrink the spread between polarisations.", "The onsets share the error of HSE06's gap. In our tests on 25 oxides of early transition metals to which it gave 2 to 4 eV, HSE06 missed the measured gap, mostly an edge of absorption, by 0.4 eV on average, and was usually too wide.", "Coordinates of k are in the reciprocal axes of the conventional cell.", "The remaining notes are on the crystal's structure and ground state.", "With spin–orbit coupling a gap in r²SCAN is usually too narrow, so it needn't be nearer the real one than the gap without."], "caution": "Some of these results are doubtful; see the notes after them.", "structure": {"cell": {"a": 16.789, "b": 5.41, "c": 5.464, "beta": 99.33}, "sites": [["Bi", "2a", 0, 0.227, 0], ["Bi", "2a", 0.154, 0.2712, 0.5815], ["Bi", "2a", 0.4459, 0.2464, 0.7437], ["Bi", "2a", 0.7114, 0.25, 0.8803], ["Ti", "2a", 0.3225, 0.2508, 0.2317], ["Ti", "2a", 0.5814, 0.2524, 0.3573], ["Ti", "2a", 0.8346, 0.252, 0.49], ["O", "2a", 0.0782, 0.4896, 0.8176], ["O", "2a", 0.0784, 0.01, 0.3177], ["O", "2a", 0.2183, 0.3041, 0.1861], ["O", "2a", 0.3347, 0.0352, 0.5378], ["O", "2a", 0.3584, 0.4838, 1.0006], ["O", "2a", 0.4656, 0.1856, 0.348], ["O", "2a", 0.5661, 0.4633, 0.6677], ["O", "2a", 0.6004, 0.0267, 0.1244], ["O", "2a", 0.6983, 0.3229, 0.4671], ["O", "2a", 0.8001, 0.0282, 0.2177], ["O", "2a", 0.8276, 0.4515, 0.8026], ["O", "2a", 0.9397, 0.191, 0.5527]], "relaxed_in": "r²SCAN", "starting_structure": "a calculated one from the Materials Project"}, "values": {"refractive_index_at_long_wavelengths": 2.38, "electronic_permittivity": 5.65, "refractive_index_at_589_nm": 2.46, "refractive_index_at_589_nm_by_polarisation": {"nearly perpendicular to the ab plane": 2.43, "at 5° from a": 2.45, "along b": 2.5}, "birefringence_at_long_wavelengths": 0.058, "birefringence_at_589_nm": 0.068, "abbe_number": 23, "onset_of_direct_absorption_at_1_per_μm_eV": 4.16, "onset_above_band_gap_eV": 0.33, "onset_of_direct_absorption_at_10_per_μm_eV": 4.55, "direct_absorption_at_589_nm_per_μm": 0, "efficiency_of_an_ideal_solar_cell_0.5_μm_thick_by_direct_absorption_percent": 0.0}, "measured": ["Measured on Bi4Ti3O12 (phase not stated): refractive index 2.59 (single crystal).", "Measured on Bi4Ti3O12 (phase not stated): refractive index 2.6725 (at 589 nm)."], "ground_state": {"method": "r²SCAN", "program": "dft", "energy_above_hull_meV_per_atom": 0, "magnetic_order": "none"}, "notes_on_the_results": {"notes": ["Every transition is moved up by 1.10 eV, which makes the least direct gap 3.98 eV, as in HSE06. The band gap in HSE06 is 3.83 eV, and without phonons nothing is absorbed between the two.", "The transition across r²SCAN's least direct gap, at the zone-boundary point k = (0.5, 0, 0), is forbidden or nearly so: its Kane energy 2|p|²/m is under 0.01 eV. The first transition at that point whose mean Kane energy is 1 eV or more lies 1.20 eV higher.", "Some polarisation reaches 1 per μm at 4.13 eV, and at 4.31 eV all of them do, a spread of 0.18 eV. The first polarisation lies along b and the last perpendicular to the bc plane, 90° apart.", "Up to 11 eV, the mean ε₂, smoothed, has peaks of 9.0 at 6.0 eV and 9.0 at 7.9 eV.", "Spin–orbit coupling, which is left out, narrows the least direct gap by 0.41 eV, and may move the onsets by as much.", "The remaining notes are on the crystal's structure and ground state.", "The ground state's band edges weren't searched for again with spin–orbit coupling, so its gap with that may be too wide.", "Without spin–orbit coupling, a wide gap in r²SCAN of an oxide of Bi is typically within about 10% of the measured edge of absorption."]}, "run_times": {"this_property": ["HSE06 single point with band energies (38 atoms, 30 k-points, bands at 4 k-points): 99 s on 32 vCPUs (AMD EPYC).", "r²SCAN single point with independent-particle optics, 2 runs (38 atoms, 40 k-points): 37 s (1 k-point for the optics, 88 empty bands) and 10 min (138 empty bands) on 16 vCPUs (AMD EPYC).", "Together these used 3.7 vCPU-hours."]}}